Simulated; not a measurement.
{"formula": "Eu2Mg3H10", "space_group": "C2/m", "property": "relaxed structure and formation energy", "method": {"name": "r²SCAN", "program": "dft", "known_error": "On compounds other than oxides and halides in our tests, it missed measured formation enthalpies by 0.06 eV per atom and volumes by 1.6% on average. Its competing phases and elements may have used any of our builds. Put on one zero, their energies agreed within 0.13 meV per atom in nine of ten, but about one magnetic run in fifty ended in another state."}, "notes": ["The hull is built from a list of measured and predicted phases of these elements, in the same method. Most of those were relaxed by a learned potential and then loosely by DFT, which in a few left the potential's cell as it was.", "The formation energy leaves out zero-point energy, which matters with so much hydrogen.", "A label such as Eu1 counts that element's sites, in the structure's order.", "The measured crystal that matches it was made under high pressure, and may be only metastable at normal pressure.", "The formation energy is relative to distorted bcc Eu (antiferromagnetic in r²SCAN), hcp Mg and H₂ molecules.", "Our list of phases has no other structure of this formula, so none was compared.", "r²SCAN can make the volume of a compound of divalent Eu 5% too small.", "r²SCAN can choose the wrong magnetic order, or give one to a crystal that really has none."], "structure": {"cell": {"a": 17.378, "b": 5.62, "c": 7.246, "beta": 110.93}, "sites": [["Eu", "4i", 0.1165, 0, 0.722], ["Eu", "4i", 0.2231, 0, 0.3186], ["Mg", "4g", 0, 0.2415, 0], ["Mg", "4i", 0.3245, 0, 0.9755], ["Mg", "4i", 0.4248, 0, 0.5524], ["H", "4e", 0.25, 0.25, 0], ["H", "4h", 0, 0.2642, 0.5], ["H", "4i", 0.0118, 0, 0.1919], ["H", "4i", 0.2597, 0, 0.702], ["H", "4i", 0.3638, 0, 0.2579], ["H", "4i", 0.4808, 0, 0.823], ["H", "8j", 0.1151, 0.2244, 0.0337], ["H", "8j", 0.1542, 0.2526, 0.4817]], "relaxed_in": "r²SCAN", "before_relaxation": {"source": "a measured one, of the deuterated compound, from the Crystallography Open Database", "space_group": "C2/m", "cell": {"a": 17.484, "b": 5.723, "c": 7.365, "beta": 111.48}, "sites": [["Eu", "4i", 0.1155, 0, 0.7169], ["Eu", "4i", 0.2188, 0, 0.3126], ["Mg", "4g", 0, 0.232, 0], ["Mg", "4i", 0.33, 0, 0.991], ["Mg", "4i", 0.419, 0, 0.554], ["H", "4e", 0.25, 0.25, 0], ["H", "4h", 0, 0.26, 0.5], ["H", "4i", 0.024, 0, 0.209], ["H", "4i", 0.229, 0, 0.63], ["H", "4i", 0.364, 0, 0.269], ["H", "4i", 0.468, 0, 0.81], ["H", "8j", 0.1, 0.191, 0.003], ["H", "8j", 0.145, 0.254, 0.449]]}}, "values": {"formation_energy_eV_per_atom": -0.432, "energy_above_hull_meV_per_atom": 14, "cohesive_energy_eV_per_atom": 2.62, "band_gap_eV": 0.63, "gap_is_direct": true, "least_direct_gap_eV": 0.63, "density_g_per_cm3": 3.89, "volume_Å3_per_atom": 11.02, "magnetic_order": "ferromagnetic", "kind_of_order_is_decided_in_this_method": true, "net_moment_μB_per_formula_unit": 14.0, "dimensions_of_bonding": 3, "is_polar": false, "nearest_neighbours_Å": {"Mg–H": 1.85, "Eu–H": 2.42}, "neighbours": {"Eu1 and Eu2": "12 H at 2.42 to 2.88 Å", "Mg1 and Mg2": "6 H at 1.89 to 1.96 Å [MgH₆ octahedron, angles 79 to 110°]", "Mg3": "6 H at 1.85 to 2.02 Å [MgH₆ octahedron, angles 77 to 103°]", "H1": "2 Mg at 1.96 Å (180° apart) and 4 Eu (2 at 2.84 and 2 at 2.88 Å)", "H2 and H7": "2 Mg at 1.89 to 1.99 Å (97 to 121° apart) and 2 Eu at 2.56 to 2.60 Å", "H3": "2 Mg at 1.90 Å (91° apart) and 1 Eu at 2.52 Å", "H4": "1 Mg at 1.90 Å and 4 Eu (1 at 2.54, 1 at 2.62 and 2 at 2.84 Å)", "H5": "2 Mg at 1.91 and 2.02 Å (170° apart) and 3 Eu (1 at 2.63 and 2 at 2.83 Å)", "H6": "3 Mg (1 at 1.85 and 2 at 1.89 Å)", "H8": "1 Mg at 1.91 Å and 3 Eu (1 at 2.42, 1 at 2.51 and 1 at 2.52 Å)"}, "shortest_distances_of_other_pairs_Å": {"Mg–Mg": 2.71, "Eu–Mg": 3.3, "Eu–Eu": 3.73}, "lowest_mixture_of_other_formulas": [{"formula": "EuMg2H6", "space_group": "P4/mmm", "share_of_atoms": 0.6, "formation_energy_eV_per_atom": -0.418, "structure_is_from": "the Materials Project"}, {"formula": "EuMgH4", "space_group": "Cmc2_1", "share_of_atoms": 0.4, "formation_energy_eV_per_atom": -0.488, "structure_is_from": "the Materials Project"}], "energy_above_that_mixture_meV_per_atom": 14}, "measured": ["Measured at an unlisted temperature: a = 17.484 Å, b = 5.723 Å, c = 7.365 Å and β = 111.48° (Kohlmann et al., Journal of Alloys and Compounds 322, 59, 2001; COD 1526701). That crystal had deuterium in place of hydrogen. That crystal was made under high pressure. The relaxed volume is 3.6% smaller. In the measured cell, the relaxed fractional coordinates put every atom but H within 0.12 Å of its measured place, and every H within 0.61 Å."], "notes_on_the_results": {"notes": ["DFT reaches this structure both by itself and after a learned potential has taken the relaxation's first steps. No distortion of lower symmetry was looked for, except any that an order of spins or orbitals brings, so the crystal may be unstable against one.", "Through its 12 H, Eu1 shares faces with 4 Eu and 5 Mg, edges with 1 Eu and 2 Mg, and corners with 4 Eu and 2 Mg. Through its 12 H, Eu2 shares faces with 6 Eu and 4 Mg, and corners with 4 Eu and 5 Mg. Through its 6 H, Mg1 shares edges with 2 Eu and 2 Mg, and corners with 2 Eu and 4 Mg (Mg–H–Mg 121 to 128°). Through its 6 H, Mg2 shares faces with 6 Eu, and corners with 1 Eu and 5 Mg (Mg–H–Mg 121 to 180°). Through its 6 H, Mg3 shares faces with 3 Eu, an edge with 1 Mg, and corners with 4 Eu and 3 Mg (Mg–H–Mg 128 to 170°).", "The relaxed crystal is itself among the listed phases, one from the Materials Project, and the Materials Project or the COD lists a sample in its space group.", "The band gap is direct, at the zone-boundary point k = (0, 0, 0.5). Both edges of the gap belong to the majority spin. r²SCAN puts europium's filled 4f states too high, so the real gap may be much wider than r²SCAN's. Here k is in the reciprocal axes of the conventional cell."]}, "run_times": {"relaxation_and_ground_state": ["The learned potential PET-OMat, first guess at the structure, which DFT may not use (30 atoms): 14 s on 4 vCPUs (AMD EPYC).", "r²SCAN single point, 37 runs (spin-polarised): from 7 s (30 atoms, 36 k-points) to 51 s (120 atoms, 24 k-points, light settings) on 16 vCPUs (AMD EPYC), summing to 10 min.", "r²SCAN relaxation, 2 runs (30 atoms, spin-polarised, 6 steps): 17 s (36 k-points) and 25 s (64 k-points) on 16 vCPUs (AMD EPYC).", "r²SCAN single point with band energies, 2 runs (30 atoms, 128 k-points, spin-polarised): 22 s (bands at 11 k-points) and 39 s (bands at 133 k-points) on 16 vCPUs (AMD EPYC).", "Together these used 3.2 vCPU-hours."]}}